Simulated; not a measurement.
{"formula": "PtRh3Se8", "space_group": "C2/m", "property": "electric field gradients and quadrupole couplings", "method": {"name": "r²SCAN+rVV10", "program": "dft", "known_error": "In our tests on 74 crystals, 83 quadrupole couplings of various elements lay typically 10% from the measured ones, and within 25% four times in five, though small ones can be far off."}, "notes": ["The gradients are for atoms at rest. Vzz is the tensor's principal value of largest size. A site's number counts its element's sites in the structure's order.", "Spin–orbit coupling is left out, which can move the gradients at and beside Pt. In our tests it moved some heavy elements' by next to nothing, and Bi's in Bi₂Se₃ by over half."], "caution": "Some of these results are doubtful; see the notes after them.", "structure": {"cell": {"a": 10.055, "b": 7.341, "c": 8.148, "beta": 128.42}, "sites": [["Pt", "2a", 0, 0, 0], ["Rh", "2b", 0, 0.5, 0], ["Rh", "4f", 0.25, 0.25, 0.5], ["Se", "4i", 0.039, 0, 0.3345], ["Se", "4i", 0.4628, 0, 0.6689], ["Se", "8j", 0.214, 0.2524, 0.1709]], "relaxed_in": "r²SCAN+rVV10", "starting_structure": "a calculated one from the Alexandria database"}, "values": {"sites": {"Pt": {"Vzz_1e21_V_per_m2": null}, "Rh1": {"Vzz_1e21_V_per_m2": 2.71, "asymmetry": 0.35, "Vzz_axis": "along a"}, "Rh2": {"Vzz_1e21_V_per_m2": 2.81, "asymmetry": 0.74, "Vzz_axis": "at 61° to its shortest bond (to Se)"}, "Se1": {"Vzz_1e21_V_per_m2": 8.88, "asymmetry": 0.35}, "Se2": {"Vzz_1e21_V_per_m2": 5.76, "asymmetry": 0.22}, "Se3": {"Vzz_1e21_V_per_m2": 10.0, "asymmetry": 0.49}}}, "ground_state": {"method": "r²SCAN+rVV10", "program": "dft", "energy_above_hull_meV_per_atom": 47, "magnetic_order": "none"}, "notes_on_the_results": {"notes": ["In 10²¹ V/m², Vzz comes out as +6.58 (asymmetry 0.17) at Pt. That isn't given as a value, since it's what is left of large parts that cancel, on which our codes have disagreed.", "At Rh1, a coarser mesh of k-points changes the gradient by 9%.", "At Rh2, a coarser mesh of k-points changes the gradient by 6%.", "By Löwdin's projections, Rh1's d orbitals hold 8.14 electrons, and dxy + dx²−y² − (dxz + dyz)/2 − dz² is 0.00, with z along the axis of Vzz; Rh2's d orbitals hold 8.14 electrons, and dxy + dx²−y² − (dxz + dyz)/2 − dz² is 0.00, with z along the axis of Vzz. These counts move charge from anions to cations, so they compare only between sites with like neighbours, and to about 0.03 electron. A positive imbalance makes Vzz more positive, but uneven p orbitals, which aren't counted, often outweigh it.", "At Se1, Se2 and Se3, a coarser mesh of k-points may change the gradient by up to a quarter, or by 0.04 × 10²¹ V/m² where it is small."]}, "run_times": {"this_property": ["r²SCAN+rVV10 single point with electric field gradients, 2 runs (12 atoms): 14 s (384 k-points) and 21 s (800 k-points) on 16 vCPUs (AMD EPYC).", "r²SCAN+rVV10 single point (12 atoms, 384 k-points): 22 s on 16 vCPUs (AMD EPYC).", "Together these used 15 vCPU-minutes."]}}